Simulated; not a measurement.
{"formula": "Mg5TeSe4", "space_group": "P3m1", "property": "dielectric response", "method": {"name": "r²SCAN perturbation theory for the field, and r²SCAN+rVV10 finite displacements for the vibrations, at 0 K", "program": "dft", "known_error": "In our tests against measurements, in r²SCAN, electronic permittivities of main-group and closed-shell compounds were typically 4% too high (65 crystals), and static ones under 20 were 4% off (85, mostly measured at room temperature)."}, "notes": ["The indices and the reflectance, at normal incidence, hold well below the gap and above the vibrations, and the polarisability is by Clausius and Mossotti's relation. A single permittivity is a mean over directions, and the single index and the reflectance follow from the mean electronic permittivity. The principal indices are listed lowest first, and the birefringence is their spread.", "Tensors have x along a and y in the plane of a and b, and a Born tensor is that of the atom at its site's listed position, with a row for each direction of the field. An element's sites are numbered in the structure's order.", "The listed frequencies are harmonic, at Γ and transverse, with each degenerate set given once. Stability away from Γ wasn't calculated.", "The static permittivity is for a cell that keeps its shape, so it leaves out any part from a piezoelectric strain.", "The values leave out spin–orbit coupling.", "The remaining notes are on the crystal's structure and ground state.", "The gap in r²SCAN+rVV10 is typically 20 to 30% too narrow, by our tests.", "With spin–orbit coupling a gap in r²SCAN+rVV10 is usually too narrow, so it needn't be nearer the real one than the gap without."], "caution": "Some of these results are doubtful; see the notes after them.", "structure": {"cell": {"a": 4.278, "c": 34.588}, "sites": [["Mg", "1a", 0, 0, 0], ["Mg", "1a", 0, 0, 0.1933], ["Mg", "1a", 0, 0, 0.3869], ["Mg", "1a", 0, 0, 0.5804], ["Mg", "1a", 0, 0, 0.7903], ["Mg", "1b", "1/3", "2/3", 0.0966], ["Mg", "1b", "1/3", "2/3", 0.2901], ["Mg", "1b", "1/3", "2/3", 0.4837], ["Mg", "1b", "1/3", "2/3", 0.6772], ["Mg", "1b", "1/3", "2/3", 0.8869], ["Te", "1a", 0, 0, 0.7096], ["Te", "1a", 0, 0, 0.9193], ["Se", "1a", 0, 0, 0.119], ["Se", "1a", 0, 0, 0.3125], ["Se", "1a", 0, 0, 0.5061], ["Se", "1b", "1/3", "2/3", 0.0222], ["Se", "1b", "1/3", "2/3", 0.2158], ["Se", "1b", "1/3", "2/3", 0.4093], ["Se", "1b", "1/3", "2/3", 0.6029], ["Se", "1b", "1/3", "2/3", 0.8126]], "relaxed_in": "r²SCAN+rVV10", "starting_structure": "a calculated one from the Alexandria database"}, "values": {"static_permittivity": 6.91, "electronic_permittivity": 4.43, "ionic_permittivity": 2.48, "refractive_index": 2.1, "principal_refractive_indices": [2.097, 2.097, 2.117], "birefringence": 0.02, "reflectance_below_the_gap": 0.127, "electronic_polarisability_Å3_per_formula_unit": 34.9, "static_permittivity_tensor": [[6.73, 0, 0], [0, 6.73, 0], [0, 0, 7.27]], "electronic_permittivity_tensor": [[4.4, 0, 0], [0, 4.4, 0], [0, 0, 4.48]], "born_charges_e": [{"site": "Mg1", "mean": 1.94, "tensor": [[1.88, 0, 0], [0, 1.88, 0], [0, 0, 2.05]]}, {"site": "Mg2", "mean": 1.95, "tensor": [[1.9, 0, 0], [0, 1.9, 0], [0, 0, 2.03]]}, {"site": "Mg3", "mean": 1.95, "tensor": [[1.9, 0, 0], [0, 1.9, 0], [0, 0, 2.03]]}, {"site": "Mg4", "mean": 1.94, "tensor": [[1.9, 0, 0], [0, 1.9, 0], [0, 0, 2.0]]}, {"site": "Mg5", "mean": 1.93, "tensor": [[1.88, 0, 0], [0, 1.88, 0], [0, 0, 2.01]]}, {"site": "Mg6", "mean": 1.94, "tensor": [[1.9, 0, 0], [0, 1.9, 0], [0, 0, 2.02]]}, {"site": "Mg7", "mean": 1.95, "tensor": [[1.9, 0, 0], [0, 1.9, 0], [0, 0, 2.03]]}, {"site": "Mg8", "mean": 1.95, "tensor": [[1.9, 0, 0], [0, 1.9, 0], [0, 0, 2.03]]}, {"site": "Mg9", "mean": 1.78, "tensor": [[1.79, 0, 0], [0, 1.79, 0], [0, 0, 1.76]]}, {"site": "Mg10", "mean": 1.78, "tensor": [[1.79, 0, 0], [0, 1.79, 0], [0, 0, 1.75]]}, {"site": "Te1", "mean": -1.77, "tensor": [[-1.76, 0, 0], [0, -1.76, 0], [0, 0, -1.8]]}, {"site": "Te2", "mean": -1.77, "tensor": [[-1.76, 0, 0], [0, -1.76, 0], [0, 0, -1.81]]}, {"site": "Se1", "mean": -1.94, "tensor": [[-1.9, 0, 0], [0, -1.9, 0], [0, 0, -2.03]]}, {"site": "Se2", "mean": -1.94, "tensor": [[-1.9, 0, 0], [0, -1.9, 0], [0, 0, -2.03]]}, {"site": "Se3", "mean": -1.95, "tensor": [[-1.9, 0, 0], [0, -1.9, 0], [0, 0, -2.04]]}, {"site": "Se4", "mean": -1.93, "tensor": [[-1.91, 0, 0], [0, -1.91, 0], [0, 0, -1.98]]}, {"site": "Se5", "mean": -1.95, "tensor": [[-1.9, 0, 0], [0, -1.9, 0], [0, 0, -2.04]]}, {"site": "Se6", "mean": -1.94, "tensor": [[-1.9, 0, 0], [0, -1.9, 0], [0, 0, -2.03]]}, {"site": "Se7", "mean": -1.94, "tensor": [[-1.91, 0, 0], [0, -1.91, 0], [0, 0, -2.01]]}, {"site": "Se8", "mean": -1.94, "tensor": [[-1.93, 0, 0], [0, -1.93, 0], [0, 0, -1.95]]}], "infrared_active_frequencies_cm-1": [19, 19, 32, 37, 44, 44, 45, 46, 53, 58, 60, 83, 91, 120, 128, 145, 152, 161, 254, 263, 264, 264, 265, 265, 266, 267, 268, 268, 268, 286, 294, 296, 304, 312, 321, 328, 333, 335], "permittivity_that_each_adds": [0.0, 0.0, 0.0, 0.0, 0.0, 0.0, 0.01, 0.0, 0.0, 0.0, 0.0, 0.0, 0.0, 0.0, 0.0, 0.0, 0.0, 0.0, 0.79, 0.0, 0.0, 0.01, 0.0, 0.0, 0.0, 0.0, 0.17, 0.0, 1.37, 0.01, 0.08, 0.02, 0.01, 0.0, 0.0, 0.0, 0.0, 0.0], "other_optical_frequencies_cm-1": [], "highest_polar_longitudinal_frequency_cm-1": 337}, "ground_state": {"method": "r²SCAN+rVV10", "program": "dft", "energy_above_hull_meV_per_atom": 31, "magnetic_order": "none"}, "notes_on_the_results": {"notes": ["Of the 2.48 that the ions add to the mean permittivity, 1.37 comes from the vibration at 268 cm⁻¹ (kinetic energy 77% Mg and 22% Se) and 0.79 from that at 254 cm⁻¹ (82% Mg and 13% Se). The polar vibrations' mean frequency, weighted by what each adds and taken over inverse squares, is 265 cm⁻¹. That leaves out those under 254 cm⁻¹, which together add only 0.02.", "The lowest optical vibration's kinetic energy is 53% Se, 26% Te and 21% Mg, and the highest one's 81% Mg and 17% Se.", "The lowest frequency is too near zero to tell whether the crystal would distort, since for such a vibration a real one under 20 cm⁻¹ can't be told from an imaginary one."]}, "run_times": {"this_property": ["r²SCAN+rVV10 finite-difference Γ-point phonons with their ground state (20 atoms, 49 k-points): 21 min on 16 vCPUs (AMD EPYC).", "r²SCAN DFPT permittivity and Born charges with their ground state (20 atoms, 49 k-points, 196-point k-mesh for the field's response in a reduced basis): 8.4 min on 16 vCPUs (AMD EPYC).", "Together these used 7.7 vCPU-hours."]}}